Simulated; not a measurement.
{"formula": "Ba4BiInO8", "space_group": "Cmmm", "property": "pair of antisites", "of": {"defect": "Bi and In on each other's sites", "charge": 0}, "method": {"name": "r²SCAN supercell, relaxed in a fixed cell", "program": "dft", "known_error": "It wasn't checked against measurement; in our tests larger cells changed it by up to 0.52 eV, and may change it by more where the two atoms aren't neighbours or leave their sites."}, "notes": ["Two nearby atoms of unlike elements, from among Ba, Bi and In, were exchanged in a supercell of 84 atoms that repeats every 12.1 Å, and all atoms were relaxed in the fixed cell.", "Only the neutral defect was calculated, though in a crystal with a gap a charged one may cost less.", "An element's sites are numbered in the order in which the structure lists them.", "The values leave out spin–orbit coupling.", "The remaining notes are on the crystal's structure and ground state.", "The gap of an oxide of Zn, Cd, In or tetravalent Sn in r²SCAN is often half the real one."], "values": {"energy_to_exchange_two_nearby_atoms_eV": 0.51}, "structure": {"cell": {"a": 6.022, "b": 13.324, "c": 6.026}, "sites": [["Ba", "4i", 0, 0.3556, 0], ["Ba", "4j", 0, 0.1472, 0.5], ["Bi", "2a", 0, 0, 0], ["In", "2c", 0.5, 0, 0.5], ["O", "4i", 0, 0.1596, 0], ["O", "4j", 0, 0.3395, 0.5], ["O", "8o", 0.2465, 0, 0.2436]], "relaxed_in": "r²SCAN", "starting_structure": "a calculated one, made by putting other elements into a structure from the Materials Project or the Crystallography Open Database and relaxing it with the learned potential PET-OMat"}, "ground_state": {"method": "r²SCAN", "program": "dft", "energy_above_hull_meV_per_atom": 0, "magnetic_order": "none"}, "notes_on_the_results": {"notes": ["The cheapest pair is Bi–In (4.26 Å), whose exchange takes 0.51 eV.", "The mean distance to the atoms that were nearest to each site goes from 2.10 to 2.17 Å with In on Bi's site (6 O) and from 2.16 to 2.10 Å with Bi on In's site (6 O).", "The crystal's gap in r²SCAN is 1.92 eV, and the swap leaves no level deep in it, and no free electrons or holes. Its empty levels lie down to about 0.2 eV under the conduction band, and its filled levels lie up to about 0.1 eV above the valence band.", "A learned potential (PET-OMat) gave DFT its first guess, and found no other low minimum by pushing the atoms around this pair, leaving aside any in which it goes back. Further pairs were relaxed only with that potential, which puts Ba2–In (3.59 Å), Ba1–In (3.58 Å), Ba2–Bi (3.60 Å) and Ba1–Bi (3.57 Å) higher, though it can misrank them."]}, "run_times": {"this_property": ["The learned potential PET-OMat, relaxations of a supercell with an antisite pair (84 atoms, 5 defect positions): 65 s on 16 vCPUs (AMD EPYC).", "r²SCAN relaxation in a fixed cell, 2 runs (84 atoms, 9 k-points, 5 steps): 40 to 52 s each on 16 vCPUs (AMD EPYC).", "r²SCAN single point, 3 runs (84 atoms): from 31 s (16 k-points) to 59 s (9 k-points, spin-polarised) on 16 vCPUs (AMD EPYC), summing to 2.5 min.", "r²SCAN single point, 2 runs (14 atoms): 9 s (54 k-points) and 12 s (96 k-points) on 4 vCPUs (AMD EPYC).", "Together these used 83 vCPU-minutes.", "Its runs, timed or not, include those on the perfect crystal."]}}